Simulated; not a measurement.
{"formula": "NaCuCdF6", "space_group": "P-31c", "property": "orbital make-up of the electronic states", "method": {"name": "r²SCAN, with Löwdin's projections of the states", "program": "our DFT code", "known_error": "In our tests on 61 crystals, our DFT code and VASP agreed within 0.05 eV on a centre and 1 point on a share nine times in ten, but another choice of orbitals often changes a share by 10 to 60% of itself, and typically moves a centre by 0.1 eV, or by 0.3 for an early metal's d and 0.7 for a metal's p."}, "notes": ["Our DFT code projects the states on free atoms' orbitals, made orthogonal by Löwdin's method, and our own script averages over energy, so counts and shares are approximate.", "A shell's centre is the mean energy of the middle 80% of its filled states, over all its element's atoms, and its marks are the means around their 10% and 90% points. Its count includes its share of the bonds, so a formally empty shell has one too.", "What a shell has below the lowest energy that is counted, as in the 2s bands of N, O and F, is left out, so its count can be short.", "In our tests against measurement (in arXiv:1505.05245 and arXiv:2007.11150), r²SCAN put the d states of Zn and Cd 1.6 to 3.2 eV too high.", "Energies are from the valence-band top, and states are counted down to −12 eV, or −17 for Cd 4d. A shell may have gaps between its marks, so its centre is a mean and needn't be a level. Weight in a distant band can pull a mark far out, and the centre too.", "The shares of the highest filled and the lowest empty state are means over any states that are degenerate with them. Those within 0.3 eV can differ, since a flatter band nearby can outweigh that state.", "The rest of the states lies in shells that aren't named, such as most elements' outer s, or in no orbital, as between the atoms. Most metals' empty p shells aren't projected on, so their neighbours' counts and shares take in part of that weight.", "The remaining notes are on the crystal's structure and ground state.", "r²SCAN can choose the wrong magnetic order, or give one to a crystal that really has none."], "caution": "The crystal's structure or ground state is in some doubt; see the notes after the results.", "values": {"filled_shells": {"Cu 3d": {"electrons_per_atom": 8.7, "centre_eV": -3.09, "lower_mark_eV": -5.3, "upper_mark_eV": -0.7}, "Cd 4d": {"electrons_per_atom": 9.9, "centre_eV": -4.8, "lower_mark_eV": -5.4, "upper_mark_eV": -2.2}, "F 2p": {"electrons_per_atom": 5.7, "centre_eV": -1.85, "lower_mark_eV": -4.2, "upper_mark_eV": -0.4}}, "shares_within_0.3_eV_of_the_valence_band_top_percent": {"F 2p": 74, "Cu 3d": 19, "Cd 4d": 6, "the rest": 1}, "shares_within_0.3_eV_of_the_conduction_band_bottom_percent": {"Cu 3d": 57, "F 2p": 40, "the rest": 3}, "shares_of_the_highest_filled_state_percent": {"F 2p": 72, "Cu 3d": 20, "Cd 4d": 7, "the rest": 1}, "shares_of_the_lowest_empty_state_percent": {"Cu 3d": 58, "F 2p": 38, "the rest": 3}, "other_spins_edge_below_the_valence_band_top_eV": 0.22, "other_spins_edge_above_the_conduction_band_bottom_eV": 3.32, "top_and_bottom_have_opposite_spins": true}, "structure": {"cell": {"a": 5.497, "c": 9.121}, "sites": [["Na", "2b", 0, 0, 0], ["Cu", "2c", "1/3", "2/3", 0.25], ["Cd", "2d", "2/3", "1/3", 0.25], ["F", "12i", 0.0465, 0.3808, 0.1346]], "relaxed_in": "r²SCAN", "starting_structure": "a calculated one from the Alexandria database"}, "ground_state": {"method": "r²SCAN", "program": "our DFT code", "energy_above_hull_meV_per_atom": 16, "magnetic_order": "ferromagnetic", "kind_of_order_is_decided_in_this_method": false}, "notes_on_the_results": {"notes": ["The remaining notes are on the crystal's structure and ground state.", "The magnetic order is undecided, since the lowest states are too close to rank with confidence.", "Without a U, the gap in r²SCAN of a compound with moments on an open d shell can be several times too narrow."]}, "run_times": {"this_property": ["Our DFT code, r²SCAN single point with density of states (18 atoms, 108 k-points, 864-point k-mesh for the density of states, spin-polarised): 72 s on 16 vCPUs (Intel Xeon)."]}}